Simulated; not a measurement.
{"formula": "C16H11F3O", "space_group": "P-1", "property": "spin–orbit splittings at the band edges", "method": {"name": "r²SCAN with spin–orbit coupling", "program": "dft", "known_error": "In our tests on 11 semiconductors with no atom heavier than tellurium, r²SCAN's split-off energies were typically 5% under the measured ones (in Carrier and Wei, arXiv:cond-mat/0403409), while its gaps are usually too narrow, and its spin splittings have had only one test against measurement (Sakano et al., arXiv:1205.3005)."}, "notes": ["The bands, and so the gap, were made self-consistent with spin–orbit coupling, with no atom moved.", "The crystal has an inversion, which with time reversal keeps every level twofold, so no band's spins are split.", "Coordinates of k are in the reciprocal axes of the conventional cell.", "The remaining notes are on the crystal's structure and ground state.", "In a crystal of molecules, the gap in r²SCAN+rVV10 was typically 35 to 45% narrower than by G₀W₀ in our tests."], "values": {"r²SCAN_gap_without_the_coupling_eV": 2.57, "r²SCAN_gap_with_the_coupling_eV": 2.57, "valence_top_at": "near k = (0.33, 0.08, −0.17)", "conduction_bottom_at": "near k = (0.25, −0.33, 0)", "valence_spin_splitting_meV": 0, "valence_spin_splitting_coefficient_α_eV_Å": 0, "conduction_spin_splitting_meV": 0, "conduction_spin_splitting_coefficient_α_eV_Å": 0}, "structure": {"cell": {"a": 5.79, "b": 7.07, "c": 14.706, "alpha": 95.9, "beta": 94.68, "gamma": 92.54}, "sites": [["C", "2i", 0.0319, 0.1224, 0.1726], ["C", "2i", 0.0889, 0.8079, 0.6486], ["C", "2i", 0.1216, 0.1134, 0.3355], ["C", "2i", 0.1799, 0.0789, 0.2454], ["C", "2i", 0.1627, 0.7704, 0.5536], ["C", "2i", 0.1827, 0.8007, 0.8117], ["C", "2i", 0.2159, 0.5939, 0.2467], ["C", "2i", 0.2406, 0.7668, 0.7211], ["C", "2i", 0.2482, 0.6238, 0.1565], ["C", "2i", 0.317, 0.7569, 0.974], ["C", "2i", 0.354, 0.2687, 0.7961], ["C", "2i", 0.3506, 0.7599, 0.8847], ["C", "2i", 0.3954, 0.6365, 0.3155], ["C", "2i", 0.3889, 0.2939, 0.706], ["C", "2i", 0.4648, 0.6927, 0.1345], ["C", "2i", 0.4864, 0.2762, 0.9606], ["H", "2i", 0.0813, 0.0956, 0.1031], ["H", "2i", 0.0494, 0.5378, 0.2635], ["H", "2i", 0.1064, 0.5903, 0.1036], ["H", "2i", 0.148, 0.7777, 0.9991], ["H", "2i", 0.238, 0.0784, 0.3921], ["H", "2i", 0.1872, 0.2168, 0.8144], ["H", "2i", 0.2486, 0.2612, 0.6525], ["H", "2i", 0.3423, 0.0152, 0.2326], ["H", "2i", 0.3685, 0.6138, 0.3857], ["H", "2i", 0.4047, 0.706, 0.708], ["H", "2i", 0.4775, 0.272, 0.1353], ["O", "2i", 0.2853, 0.2747, 0.9824], ["F", "2i", 0.0084, 0.2116, 0.5119], ["F", "2i", 0.2393, 0.593, 0.5376], ["F", "2i", 0.3408, 0.8912, 0.5387]], "relaxed_in": "r²SCAN+rVV10", "starting_structure": "a measured one from the Crystallography Open Database"}, "ground_state": {"method": "r²SCAN+rVV10", "program": "dft", "energy_above_hull_meV_per_atom": 227, "magnetic_order": "none"}, "notes_on_the_results": {"notes": ["Without the coupling, neither edge is a threefold level that lies clear of the other bands, so no split-off energy is given.", "The remaining notes are on the crystal's structure and ground state.", "Its volume ends 5% smaller than in the measured structure from which it began. The calculation leaves out thermal and zero-point expansion."]}, "run_times": {"this_property": ["r²SCAN single point, 2 runs (62 atoms): 32 s (24 k-points) and 40 s (80 k-points) on 16 vCPUs (Intel Xeon).", "r²SCAN single point with band energies, 2 runs (62 atoms, 24 k-points): 10 s (bands at 31 k-points) and 39 s (bands at 54 k-points) on 16 vCPUs.", "r²SCAN+SOC single point with band energies (62 atoms, 24 k-points, with a search for the band edges over many further k-points): 22 s on 16 vCPUs (Intel Xeon).", "Together these used 38 vCPU-minutes."]}}